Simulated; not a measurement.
{"formula": "La6SbO12", "space_group": "R-3", "property": "phonon spectrum", "method": {"name": "harmonic phonons by finite displacements in r²SCAN", "program": "The DFT code for the forces and phonopy 4.13 for the interpolation, with our own scripts for the force constants and sums", "known_error": "In our tests on crystals that r²SCAN makes magnetic metals, the highest optical frequency at Γ, without any longitudinal shift, was typically 4% from the measured one and at worst 19% (12 crystals), but it gave a stable ferromagnet (hcp Co) a large imaginary mode in two programs."}, "notes": ["The force constants are from frozen waves at 4 distinct wavevectors, on a superlattice that is at least 13 Å across.", "The electrons are smeared by 0.15 eV, which weakens any anomaly that comes from the Fermi surface.", "The sums over the modes are given whether or not the crystal survives to each temperature, and leave out anharmonicity, thermal expansion, the electrons' part and the spins' part.", "The k-points can move a metal's low modes far: in our tests a denser mesh raised one by half in one metal, and made a large imaginary one real in another.", "The spectrum is that of this magnetic state, and weak moments that the real metal lacks could hide an instability.", "An instability that the Fermi surface causes between the calculated wavevectors could be missed, as could a weak one to a uniform strain.", "The Debye temperature is that of a Debye spectrum with the same mean frequency, and can lie far from the usual one, which rests on the sound waves.", "The dispersion's lines are in the reciprocal axes of the conventional cell, and run from Γ up to the wave that doubles the primitive cell. A point with * is interpolated, which is least sure for the lowest branches, and can make a real mode imaginary.", "Wavevectors q are in the reciprocal axes of the conventional cell. After ≡ comes the shortest equivalent one.", "The values leave out spin–orbit coupling.", "The remaining notes are on the crystal's structure and ground state.", "r²SCAN can give a metal moments that are too large, or that the real one lacks, and can choose the wrong order."], "caution": "Some of these results are doubtful; see the notes after them.", "structure": {"cell": {"a": 10.362, "c": 9.907}, "sites": [["La", "18f", 0.051, 0.2581, 0.6534], ["Sb", "3a", 0, 0, 0], ["O", "18f", 0.0383, 0.2275, 0.4043], ["O", "18f", 0.0419, 0.1835, 0.8929]], "relaxed_in": "r²SCAN", "starting_structure": "a calculated one from the Alexandria database"}, "values": {"has_imaginary_modes": false, "highest_frequency_cm-1": 607, "optical_frequencies_at_gamma_cm-1": [89, 89, 98, 110, 113, 114, 114, 114, 114, 129, 129, 140, 153, 153, 157, 157, 158, 176, 195, 195, 200, 233, 233, 253, 259, 259, 273, 273, 279, 279, 285, 285, 300, 300, 326, 336, 336, 336, 350, 351, 361, 361, 400, 408, 440, 440, 447, 447, 503, 516, 516, 541, 541, 606], "frequencies_at_zone_boundary_cm-1": {"q = (1/2, 0, 1/2)": [59, 61, 72, 75, 80, 92, 97, 100, 108, 111, 114, 121, 128, 136, 140, 150, 151, 158, 162, 164, 178, 184, 200, 206, 235, 238, 252, 254, 263, 264, 266, 278, 281, 289, 299, 302, 315, 319, 331, 333, 338, 346, 354, 359, 362, 363, 385, 419, 450, 457, 473, 487, 493, 509, 541, 563, 606], "q = (0, 1/2, 1)": [66, 70, 73, 78, 83, 90, 93, 95, 110, 112, 119, 121, 133, 138, 143, 146, 147, 151, 152, 163, 178, 184, 189, 203, 237, 245, 250, 253, 262, 263, 270, 272, 284, 289, 292, 297, 301, 313, 314, 331, 344, 349, 359, 366, 367, 382, 398, 416, 420, 443, 461, 497, 500, 507, 553, 565, 600], "q = (0, 0, 3/2) ≡ (0, 1, 1/2)": [81, 81, 83, 83, 84, 103, 103, 105, 105, 106, 111, 121, 121, 126, 141, 141, 146, 149, 149, 162, 178, 184, 185, 185, 238, 238, 242, 242, 261, 273, 274, 274, 275, 285, 299, 299, 306, 306, 306, 322, 322, 356, 359, 359, 398, 419, 420, 420, 433, 433, 437, 479, 479, 510, 569, 569, 595]}, "dispersion_cm-1": {"(ζ, 0, 0)": {"ζ = 0": [0, 0, 0, 89, 89, 98, 110, 113, 114, 114, 114, 114, 129, 129, 140, 153, 153, 157, 157, 158, 176, 195, 195, 200, 233, 233, 253, 259, 259, 273, 273, 279, 279, 285, 285, 300, 300, 326, 335, 336, 336, 350, 351, 361, 361, 400, 408, 440, 440, 447, 447, 503, 516, 516, 541, 541, 606], "ζ = 3/4*": [57, 69, 76, 78, 85, 89, 98, 101, 108, 115, 119, 120, 126, 135, 140, 145, 151, 155, 157, 160, 176, 185, 192, 194, 242, 243, 246, 255, 259, 266, 268, 274, 284, 286, 290, 293, 307, 314, 316, 327, 341, 348, 359, 364, 368, 386, 399, 415, 431, 439, 455, 499, 502, 504, 557, 561, 600], "ζ = 3/2": [66, 70, 73, 78, 83, 90, 93, 95, 110, 112, 119, 121, 133, 138, 143, 146, 147, 151, 152, 163, 178, 184, 189, 203, 237, 245, 250, 253, 262, 263, 270, 272, 284, 289, 292, 297, 301, 313, 314, 331, 344, 349, 359, 366, 367, 382, 398, 416, 420, 443, 461, 497, 500, 507, 553, 565, 600]}, "(ζ, ζ, 0)": {"ζ = 0": [0, 0, 0, 89, 89, 98, 110, 113, 114, 114, 114, 114, 129, 129, 140, 153, 153, 157, 157, 158, 176, 195, 195, 200, 233, 233, 253, 259, 259, 273, 273, 279, 279, 285, 285, 300, 300, 326, 335, 336, 336, 350, 351, 361, 361, 400, 408, 440, 440, 447, 447, 503, 516, 516, 541, 541, 606], "ζ = 1/3*": [47, 54, 79, 84, 88, 92, 99, 102, 105, 112, 115, 120, 127, 136, 141, 146, 150, 155, 157, 165, 175, 188, 192, 202, 239, 246, 249, 254, 260, 263, 268, 272, 283, 288, 298, 299, 304, 312, 324, 332, 342, 350, 351, 356, 368, 384, 404, 409, 429, 449, 462, 500, 503, 505, 551, 560, 602], "ζ = 1/2": [66, 70, 73, 78, 83, 90, 93, 95, 110, 112, 119, 121, 133, 138, 143, 146, 147, 151, 152, 163, 178, 184, 189, 203, 237, 245, 250, 253, 262, 263, 270, 272, 284, 289, 292, 297, 301, 313, 314, 331, 344, 349, 359, 366, 367, 382, 398, 416, 420, 443, 461, 497, 500, 507, 553, 565, 600]}, "(0, 0, ζ)": {"ζ = 0": [0, 0, 0, 89, 89, 98, 110, 113, 114, 114, 114, 114, 129, 129, 140, 153, 153, 157, 157, 158, 176, 195, 195, 200, 233, 233, 253, 259, 259, 273, 273, 279, 279, 285, 285, 300, 300, 326, 335, 336, 336, 350, 351, 361, 361, 400, 408, 440, 440, 447, 447, 503, 516, 516, 541, 541, 606], "ζ = 3/4*": [56, 56, 79, 79, 81, 89, 89, 93, 116, 118, 118, 125, 132, 136, 136, 151, 151, 153, 159, 159, 180, 193, 193, 196, 239, 239, 251, 251, 265, 266, 266, 278, 282, 284, 284, 296, 311, 311, 322, 334, 334, 345, 362, 362, 375, 393, 393, 403, 426, 458, 458, 493, 502, 502, 555, 555, 604], "ζ = 3/2": [81, 81, 83, 83, 84, 103, 103, 105, 105, 106, 111, 121, 121, 126, 141, 141, 146, 149, 149, 162, 178, 184, 185, 185, 238, 238, 242, 242, 261, 273, 274, 274, 275, 285, 299, 299, 306, 306, 306, 322, 322, 356, 359, 359, 398, 419, 420, 420, 433, 433, 437, 479, 479, 510, 569, 569, 595]}}, "density_of_states": {"bin_width_cm-1": 40, "percent_of_modes": [1, 5, 14, 13, 8, 3, 12, 11, 9, 5, 4, 4, 5, 2, 2, 2]}, "mean_frequency_cm-1": 264, "mean_frequency_by_element_cm-1": {"La": 123, "Sb": 212, "O": 339}, "debye_temperature_of_the_mean_frequency_K": 507, "widest_gap_cm-1": 26, "branch_groups": [{"branches": 24, "range_cm-1": [0, 206], "kinetic_energy_percent": {"La": 72, "O": 20}}, {"branches": 27, "range_cm-1": [232, 473], "kinetic_energy_percent": {"O": 94}}, {"branches": 3, "range_cm-1": [479, 516], "kinetic_energy_percent": {"O": 97}}, {"branches": 2, "range_cm-1": [541, 569], "kinetic_energy_percent": {"O": 95}}, {"branches": 1, "range_cm-1": [595, 607], "kinetic_energy_percent": {"O": 100}}], "zero_point_energy_meV_per_atom": 49.1, "vibrational_free_energy_meV_per_atom": {"50 K": 49, "100 K": 46, "200 K": 34, "298 K": 12, "600 K": -94, "1000 K": -293}, "vibrational_entropy_J_per_K_mol_atoms": {"50 K": 2.0, "100 K": 7.1, "200 K": 17.2, "298 K": 25.2, "600 K": 41.1, "1000 K": 53.6}, "isochoric_heat_capacity_J_per_K_mol_atoms": {"50 K": 4.4, "100 K": 10.7, "200 K": 18.2, "298 K": 21.3, "600 K": 23.9, "1000 K": 24.6}, "isochoric_specific_heat_at_298_K_J_per_g_K": 0.353, "mean_on_site_force_constant_N_per_m": {"La": 145, "Sb": 424, "O": 122}, "rms_displacement_along_one_axis_at_298_K_Å": {"La": 0.077, "Sb": 0.062, "O": 0.092}, "rms_displacement_along_one_axis_at_0_K_Å": {"La": 0.034, "Sb": 0.03, "O": 0.061}, "rms_displacement_by_axis_at_298_K_Å": {"La": {"c": 0.074, "perpendicular to c": 0.079}, "Sb": {"c": 0.061, "perpendicular to c": 0.063}, "O": {"c": 0.091, "perpendicular to c": 0.092}}}, "ground_state": {"method": "r²SCAN", "program": "dft", "energy_above_hull_meV_per_atom": 49, "magnetic_order": "ferromagnetic"}, "notes_on_the_results": {"notes": ["The zone's boundary is listed only where a wave doubles the cell. The softest mode there has 76% of its kinetic energy on La, 12% on O and 12% on Sb, and moves the atoms mostly perpendicular to c. La moves furthest.", "It's calculated as a metal, without LO–TO splitting, so if the real crystal has a gap, the top of each band of modes may be too low.", "The forces are those of its calculated ferromagnetic order at 0 K.", "The remaining notes are on the crystal's structure and ground state.", "The ground state's Fermi level lies less than 0.1 eV below a gap of about 4.1 eV, with 1 hole between them for every 19 atoms. The crystal's carriers and moments are those of holes in its anions' p bands. A functional without exact exchange spreads such holes too far, and so can a hybrid on the same symmetric structure. A real crystal would probably trap them, on single anions or in bonds between two, and not be a magnetic metal."]}, "run_times": {"this_property": ["r²SCAN single point, 92 runs (spin-polarised): from 20 s (19 atoms, 160 k-points) to 2.2 min (38 atoms, 80 k-points) on 16 vCPUs (AMD EPYC), summing to 2.2 h.", "phonopy, phonon spectrum and thermal properties from given force constants (19 atoms): 2 s on 4 vCPUs (AMD EPYC).", "phonopy, phonon density of states from given force constants (19 atoms): 2 s on 4 vCPUs (AMD EPYC).", "phonopy, phonon dispersion from given force constants (19 atoms): 1 s on 4 vCPUs (AMD EPYC).", "Together these used 35 vCPU-hours."]}}